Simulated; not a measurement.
{"formula": "Hf4AuPN2", "space_group": "P-6m2", "property": "electric field gradients and quadrupole couplings", "method": {"name": "r²SCAN", "program": "dft", "known_error": "These runs use's own PAW data, which differ from the ground state's."}, "notes": ["The gradients are for atoms at rest. Vzz is the tensor's principal value of largest size. A coupling is the size of eQVzz/h, for the isotope's tabulated quadrupole moment Q (Stone, IAEA, INDC(NDS)-0833, 2021). A site's number counts its element's sites in the structure's order.", "Spin–orbit coupling is left out, which can move the gradients at and beside Hf and Au. In our tests it moved some heavy elements' by next to nothing, and Bi's in Bi₂Se₃ by over half."], "caution": "Some of these results are doubtful; see the notes after them.", "structure": {"cell": {"a": 3.307, "c": 12.849}, "sites": [["Hf", "2g", 0, 0, 0.3629], ["Hf", "2h", "1/3", "2/3", 0.1707], ["Au", "1a", 0, 0, 0], ["P", "1d", "1/3", "2/3", 0.5], ["N", "2i", "2/3", "1/3", 0.2639]], "relaxed_in": "r²SCAN", "starting_structure": "a calculated one from the Open Quantum Materials Database"}, "values": {"sites": {"Hf1": {"Vzz_1e21_V_per_m2": -3.94, "asymmetry": 0.0, "isotope": "177Hf", "quadrupole_coupling_size_MHz": 321, "highest_NQR_line_MHz": 68.7}, "Hf2": {"Vzz_1e21_V_per_m2": 6.57, "asymmetry": 0.0, "isotope": "177Hf", "quadrupole_coupling_size_MHz": 536, "highest_NQR_line_MHz": 115}, "Au": {"Vzz_1e21_V_per_m2": -57.3, "asymmetry": 0.0, "Vzz_axis": "along c", "isotope": "197Au", "quadrupole_coupling_size_MHz": 758, "highest_NQR_line_MHz": 379}, "P": {"Vzz_1e21_V_per_m2": 0.74, "asymmetry": 0.0}, "N": {"Vzz_1e21_V_per_m2": -0.44, "asymmetry": 0.0, "isotope": "14N", "quadrupole_coupling_size_MHz": 0.216, "highest_NQR_line_MHz": 0.162}}}, "ground_state": {"method": "r²SCAN", "program": "dft", "energy_above_hull_meV_per_atom": 111, "magnetic_order": "none"}, "notes_on_the_results": {"notes": ["By Löwdin's projections in the DFT code, Au's d orbitals hold 9.52 electrons, and dxy + dx²−y² − (dxz + dyz)/2 − dz² is +0.09, with z along the axis of Vzz. These counts move charge from anions to cations, so they compare only between sites with like neighbours, and to about 0.03 electron. A positive imbalance makes Vzz more positive, but uneven p orbitals, which aren't counted, often outweigh it.", "The gradient at Au is less sure than the known error says. Those of linear gold(I) were 11 to 38% too small, and those of square-planar gold(III) up to 1.9 mm/s off, most of all where the measured one is near zero.", "At Hf1, Hf2, P and N, a coarser mesh of k-points may change the gradient by up to a quarter, or by 0.04 × 10²¹ V/m² where it is small."]}, "run_times": {"this_property": ["r²SCAN single point with electric field gradients (8 atoms, 4,375 k-points): 2.7 min on 4 vCPUs (Intel Xeon).", "r²SCAN single point with electric field gradients on a coarser k-mesh as a check (8 atoms, 1,805 k-points): 77 s on 4 vCPUs (Intel Xeon).", "r²SCAN single point (8 atoms, 900 k-points): 41 s on 4 vCPUs (AMD EPYC).", "Together these used 19 vCPU-minutes."]}}